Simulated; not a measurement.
{"material": "amorphous SiO₂/largely crystalline HfO₂ with an oxide layer of 75% Mo and 25% La", "family": "dipole layers between amorphous silica and largely crystalline hafnia", "design": {"dopant": "Mo", "codopant": "La", "share": 25}, "added_cations_1e14_per_cm2": {"La": 1.81, "Mo": 5.44}, "method": "Learned potentials made this structure. NEP89 quenched the two films, and PET-MAD relaxed them, and then, with every mass set to 25 u, melted the middle of the stack at 5000 K, held it at 3200 K for 4.5 ps, cooled it to 1400 K in 9 ps and then to 100 K, and relaxed it. r²SCAN at 500 eV (PAW, Γ point, dipole correction) then relaxed it for up to 12 steps, towards 0.12 eV/Å. Atoms tagged 0 stayed where the potentials put them, and those tagged 2 moved as one body. The undoped stacks' and crystalline oxides' values were calculated beforehand in the DFT code, with the same PAW files. A threshold shift is the vacuum step of a blank, which is the same stack with a layer of HfO₂, less this stack's.", "check_against_measurements": "This method missed its check: for six elements, differences between mean shifts were 0.32 V off, where 0.25 was allowed and predicting no change gives 0.44. That supports a large change's direction, and not its size. The other quantities are unchecked. No measured shift was compared for Mo.", "limits": "There is no silicon channel, gate metal or fixed charge, and the layer was put at the interface by hand. The potentials have no explicit long-range electrostatics. PET-MAD's energies favour large dipoles more than r²SCAN's do, so it probably exaggerates differences between layers. The slab's free faces can set its gap. The melt's height is fixed by an assumed volume for each oxide, which the added thickness mostly repeats.", "note": "This is one small glass. Its step scatters from glass to glass by 0.6 to 1.2 V, depending on the layer, so only the mean of many is a prediction. A state's shares are as the DFT code divides it among the atoms, and another division would give other shares.", "zero_of_the_shifts": "The blank only adds HfO₂ to HfO₂, which should shift nothing, yet its vacuum step lies 0.26 ± 0.05 V from that of the stack with no layer, for an unknown cause. So the zero of these shifts is unsure by about that much, and those from the blank were mostly more negative than the measured ones.", "threshold_shift_of_all_cells_V": {"mean": -0.326, "standard_error": 0.084, "cells": 125, "mean_from_the_stack_with_no_layer": -0.053}, "r2SCAN": {"vacuum_step_hafnia_less_silica_eV": -0.919, "slab_gap_eV": 2.17, "highest_filled_state_shares": {"O": 0.95, "Si": 0.0, "Hf": 0.04, "La": 0.0, "Mo": 0.01}, "lowest_empty_state_shares": {"O": 0.37, "Si": 0.0, "Hf": 0.05, "La": 0.0, "Mo": 0.58}, "threshold_shift_V": -1.009, "largest_force_left_eV_per_angstrom": 0.083, "dopants": {"La": {"effective_coordination_number": 4.69, "oxygen_bond_angstrom": 2.329, "share_of_its_oxygens_on_Si": 0.3, "share_of_its_oxygens_on_Hf": 0.6}, "Mo": {"effective_coordination_number": 4.15, "oxygen_bond_angstrom": 1.8, "share_of_its_oxygens_on_Si": 0.12, "share_of_its_oxygens_on_Hf": 0.64}}, "Si_O_Si_bridges": 44, "oxygens_on_one_Si": 8, "O_O_bonds": 0}, "structure_from_the_learned_potentials": {"cell_angstrom": [10.5, 10.5, 30.0], "elements": "O O O O Si O O Si Si Si O O Si O O O O Si Si O O O O O Si Si O Si O O O O O Si Si Si O Si Si Si Si O O O O O O Si O O O O O O O O O O Si Si Si O O Si O O Si O O O Si O O O O O Hf O O Hf O O O O Hf O O O O O O O Hf O Hf O Hf O O Hf O O Hf Hf Hf Hf O Hf Hf O O Hf O O Hf O O O O O O Hf Hf O Hf O O O O O Hf Hf Hf O O Hf O Hf O O Hf O O O O O O O La O O La O O O O Mo O O Mo O Mo O O O Mo O O Mo O O O Mo", "tags": "10110100000110001001000101100101011111111000110110010101111011101001000121111222212212211111221112221112111221121212212121112112121222221221122211111111111111111111111111111", "positions_angstrom": [[2.143, 5.87, 10.152], [8.428, 9.501, 7.156], [1.167, 2.62, 9.401], [0.628, 6.552, 12.554], [6.46, 1.243, 5.68], [1.297, 0.675, 16.886], [7.334, 5.438, 5.397], [0.918, 10.482, 6.194], [5.293, 10.36, 7.924], [8.407, 6.592, 5.855], [3.147, 2.494, 5.763], [8.963, 5.0, 12.437], [4.781, 7.971, 12.33], [2.041, 4.934, 5.733], [6.105, 4.55, 7.646], [6.341, 0.931, 7.272], [5.105, 10.397, 9.511], [0.314, 2.493, 8.007], [7.405, 8.448, 7.852], [1.82, 10.177, 9.743], [0.814, 1.424, 6.916], [8.409, 8.034, 5.024], [5.873, 8.886, 7.463], [4.717, 5.361, 9.74], [0.693, 5.272, 6.601], [5.039, 10.409, 11.114], [5.56, 1.323, 11.682], [3.574, 0.929, 5.808], [9.287, 2.164, 8.4], [5.396, 2.878, 9.575], [3.861, 0.274, 7.284], [3.554, 10.223, 11.673], [2.281, 0.068, 5.296], [0.582, 9.482, 8.981], [0.14, 8.142, 12.776], [10.452, 5.266, 11.815], [6.752, 4.766, 13.809], [0.846, 6.44, 9.391], [9.022, 1.234, 9.7], [7.877, 3.871, 13.016], [2.001, 10.351, 11.348], [7.872, 6.982, 7.347], [10.147, 10.115, 5.245], [5.003, 0.852, 5.01], [5.817, 9.132, 11.769], [0.429, 7.98, 9.546], [0.218, 3.897, 7.265], [6.409, 2.284, 10.71], [1.614, 1.378, 11.74], [9.927, 5.966, 5.83], [1.153, 6.205, 7.828], [3.898, 7.519, 11.024], [7.592, 0.254, 5.019], [1.168, 9.206, 12.101], [3.555, 4.084, 7.773], [7.453, 1.266, 9.991], [9.94, 8.851, 16.891], [7.117, 3.428, 11.606], [0.736, 2.494, 10.992], [6.264, 4.364, 6.015], [3.618, 5.954, 10.775], [9.754, 10.317, 9.42], [10.123, 5.692, 10.23], [4.898, 4.13, 8.687], [9.698, 1.974, 10.985], [6.743, 2.852, 5.565], [3.355, 4.049, 6.148], [0.819, 3.903, 11.796], [0.94, 9.397, 7.398], [4.732, 4.597, 5.459], [8.635, 9.6, 5.547], [7.52, 8.436, 9.43], [4.581, 9.511, 23.175], [8.356, 0.819, 21.268], [4.243, 6.048, 14.981], [8.65, 4.667, 21.37], [9.599, 0.696, 19.495], [7.35, 0.764, 24.935], [2.052, 9.509, 22.969], [0.81, 2.511, 24.557], [7.35, 7.767, 24.946], [9.095, 1.21, 17.655], [7.35, 4.26, 24.941], [4.906, 4.265, 24.983], [4.235, 0.825, 19.566], [4.906, 7.759, 24.986], [4.585, 2.513, 23.17], [8.297, 7.706, 21.299], [2.828, 2.298, 19.295], [8.204, 2.942, 19.557], [3.134, 4.214, 21.15], [8.002, 5.609, 19.162], [6.055, 2.512, 24.564], [9.828, 9.51, 23.178], [3.928, 4.106, 18.903], [0.156, 3.125, 16.187], [6.755, 2.454, 20.89], [4.908, 0.763, 24.986], [7.301, 6.02, 22.986], [6.053, 9.511, 24.567], [0.41, 9.676, 19.243], [3.172, 7.601, 21.284], [3.862, 8.086, 15.579], [0.805, 6.012, 24.56], [1.706, 2.444, 20.935], [1.73, 9.469, 20.796], [0.156, 8.527, 14.351], [3.467, 7.761, 23.454], [6.049, 6.012, 24.567], [0.056, 5.439, 19.064], [0.565, 4.232, 21.243], [8.714, 7.763, 23.468], [0.687, 7.644, 20.793], [7.3, 9.513, 22.982], [6.872, 6.005, 20.882], [4.584, 6.013, 23.167], [10.162, 4.265, 24.988], [0.622, 0.743, 21.098], [2.103, 7.764, 24.933], [3.297, 9.463, 19.433], [9.83, 6.015, 23.174], [1.798, 5.956, 20.896], [8.824, 2.213, 15.992], [3.156, 0.788, 21.327], [3.47, 4.262, 23.452], [4.36, 7.72, 17.436], [6.917, 6.528, 16.697], [2.056, 2.514, 22.969], [6.117, 4.251, 21.374], [2.103, 4.258, 24.926], [4.21, 7.523, 19.358], [3.472, 0.762, 23.452], [8.718, 4.263, 23.466], [10.163, 0.763, 24.986], [9.832, 2.515, 23.174], [0.808, 9.509, 24.559], [5.782, 0.575, 20.901], [8.72, 0.762, 23.464], [2.103, 0.759, 24.923], [4.512, 3.466, 14.114], [7.121, 9.481, 20.906], [2.054, 6.018, 22.973], [10.161, 7.76, 24.99], [7.305, 2.517, 22.98], [5.829, 10.354, 18.319], [5.327, 2.624, 19.41], [5.867, 7.91, 20.499], [0.145, 2.65, 19.447], [7.667, 7.104, 11.126], [9.923, 0.544, 15.109], [5.792, 6.731, 12.6], [9.592, 7.74, 19.078], [5.465, 5.698, 19.273], [2.357, 2.24, 14.843], [7.991, 3.971, 16.872], [5.264, 4.312, 17.248], [1.793, 2.409, 16.412], [3.896, 8.314, 13.585], [4.006, 1.298, 17.103], [9.639, 4.154, 19.906], [9.164, 8.241, 12.198], [0.418, 9.72, 15.792], [6.777, 1.518, 16.057], [5.208, 9.646, 15.573], [2.693, 3.75, 17.267], [6.816, 5.112, 17.611], [2.173, 9.003, 15.854], [3.742, 5.105, 12.171], [5.504, 0.486, 16.705], [8.486, 2.806, 14.002], [2.866, 5.955, 19.183], [8.259, 9.615, 19.324], [4.898, 5.037, 13.687]]}, "structure_after_r2SCAN": {"cell_angstrom": [10.5, 10.5, 30.0], "elements": "O O O O Si O O Si Si Si O O Si O O O O Si Si O O O O O Si Si O Si O O O O O Si Si Si O Si Si Si Si O O O O O O Si O O O O O O O O O O Si Si Si O O Si O O Si O O O Si O O O O O Hf O O Hf O O O O Hf O O O O O O O Hf O Hf O Hf O O Hf O O Hf Hf Hf Hf O Hf Hf O O Hf O O Hf O O O O O O Hf Hf O Hf O O O O O Hf Hf Hf O O Hf O Hf O O Hf O O O O O O O La O O La O O O O Mo O O Mo O Mo O O O Mo O O Mo O O O Mo", "tags": "10110100000110001001000101100101011111111000110110010101111011101001000121111222212212211111221112221112111221121212212121112112121222221221122211111111111111111111111111111", "positions_angstrom": [[2.179, 5.896, 10.136], [8.428, 9.501, 7.156], [1.185, 2.588, 9.388], [0.701, 6.482, 12.497], [6.46, 1.243, 5.68], [1.4, 0.411, 16.829], [7.334, 5.438, 5.397], [0.918, 10.482, 6.194], [5.293, 10.36, 7.924], [8.407, 6.592, 5.855], [3.147, 2.494, 5.763], [9.029, 4.925, 12.43], [4.83, 7.922, 12.35], [2.041, 4.934, 5.733], [6.105, 4.55, 7.646], [6.341, 0.931, 7.272], [5.12, 10.377, 9.517], [0.314, 2.493, 8.007], [7.405, 8.448, 7.852], [1.86, 10.118, 9.741], [0.814, 1.424, 6.916], [8.409, 8.034, 5.024], [5.873, 8.886, 7.463], [4.736, 5.384, 9.705], [0.693, 5.272, 6.601], [5.068, 10.371, 11.126], [5.586, 1.29, 11.679], [3.574, 0.929, 5.808], [9.287, 2.164, 8.4], [5.406, 2.894, 9.597], [3.861, 0.274, 7.284], [3.588, 10.177, 11.688], [2.281, 0.068, 5.296], [0.595, 9.467, 8.984], [0.215, 8.056, 12.757], [10.502, 5.202, 11.789], [6.843, 4.724, 13.825], [0.862, 6.431, 9.39], [9.034, 1.231, 9.699], [7.948, 3.802, 13.038], [2.039, 10.298, 11.345], [7.872, 6.982, 7.347], [10.147, 10.115, 5.245], [5.003, 0.852, 5.01], [5.853, 9.106, 11.804], [0.408, 7.963, 9.537], [0.218, 3.897, 7.265], [6.424, 2.269, 10.719], [1.632, 1.321, 11.72], [9.927, 5.966, 5.83], [1.153, 6.205, 7.828], [3.949, 7.519, 11.026], [7.592, 0.254, 5.019], [1.219, 9.151, 12.102], [3.555, 4.084, 7.773], [7.466, 1.261, 9.984], [9.97, 8.586, 16.872], [7.138, 3.395, 11.634], [0.768, 2.447, 10.981], [6.264, 4.364, 6.015], [3.652, 5.961, 10.762], [9.782, 10.321, 9.423], [10.155, 5.638, 10.208], [4.898, 4.13, 8.687], [9.718, 1.968, 10.98], [6.743, 2.852, 5.565], [3.355, 4.049, 6.148], [0.888, 3.857, 11.769], [0.94, 9.397, 7.398], [4.732, 4.597, 5.459], [8.635, 9.6, 5.547], [7.532, 8.45, 9.429], [4.539, 9.155, 23.168], [8.326, 0.461, 21.274], [4.308, 5.835, 14.969], [8.628, 4.304, 21.374], [9.574, 0.38, 19.487], [7.308, 0.409, 24.928], [2.01, 9.153, 22.962], [0.768, 2.155, 24.551], [7.308, 7.411, 24.94], [9.13, 0.924, 17.633], [7.307, 3.904, 24.934], [4.864, 3.909, 24.977], [4.222, 0.476, 19.57], [4.864, 7.403, 24.979], [4.543, 2.157, 23.163], [8.281, 7.357, 21.278], [2.807, 1.934, 19.239], [8.191, 2.591, 19.578], [3.092, 3.857, 21.112], [8.025, 5.264, 19.164], [6.013, 2.156, 24.557], [9.786, 9.155, 23.171], [3.943, 3.78, 18.92], [0.237, 2.82, 16.213], [6.736, 2.099, 20.896], [4.866, 0.408, 24.979], [7.259, 5.664, 22.979], [6.011, 9.155, 24.56], [0.404, 9.369, 19.219], [3.138, 7.254, 21.281], [3.921, 7.834, 15.616], [0.762, 5.656, 24.553], [1.695, 2.104, 20.91], [1.7, 9.137, 20.78], [0.273, 8.324, 14.342], [3.425, 7.406, 23.448], [6.007, 5.656, 24.56], [0.084, 5.127, 19.122], [0.525, 3.881, 21.278], [8.672, 7.407, 23.462], [0.663, 7.32, 20.762], [7.257, 9.157, 22.975], [6.861, 5.663, 20.876], [4.542, 5.658, 23.16], [10.12, 3.909, 24.982], [0.588, 0.414, 21.097], [2.061, 7.409, 24.926], [3.28, 9.121, 19.432], [9.788, 5.659, 23.167], [1.757, 5.619, 20.873], [8.904, 1.913, 15.961], [3.126, 0.456, 21.316], [3.428, 3.907, 23.445], [4.448, 7.453, 17.455], [6.945, 6.16, 16.687], [2.014, 2.158, 22.962], [6.11, 3.91, 21.351], [2.061, 3.903, 24.919], [4.205, 7.189, 19.363], [3.43, 0.406, 23.446], [8.676, 3.908, 23.46], [10.121, 0.407, 24.98], [9.79, 2.159, 23.168], [0.766, 9.153, 24.552], [5.759, 0.201, 20.894], [8.678, 0.407, 23.457], [2.061, 0.404, 24.916], [4.623, 3.323, 13.903], [7.117, 9.133, 20.903], [2.012, 5.662, 22.966], [10.119, 7.404, 24.984], [7.263, 2.162, 22.973], [5.791, 10.154, 18.27], [5.294, 2.275, 19.45], [5.848, 7.575, 20.509], [0.142, 2.339, 19.438], [7.725, 7.087, 11.113], [9.986, 0.276, 15.09], [5.848, 6.666, 12.562], [9.589, 7.428, 19.023], [5.471, 5.373, 19.259], [2.435, 2.095, 14.811], [8.082, 3.654, 16.888], [5.334, 3.916, 17.277], [1.9, 2.164, 16.399], [3.94, 8.19, 13.617], [4.04, 1.141, 16.9], [9.632, 3.825, 19.918], [9.232, 8.178, 12.2], [0.487, 9.465, 15.814], [6.867, 1.242, 15.972], [5.28, 9.372, 15.587], [2.731, 3.534, 17.27], [6.869, 4.752, 17.618], [2.205, 8.656, 15.969], [3.783, 5.092, 12.133], [5.538, 0.282, 16.636], [8.558, 2.712, 13.997], [2.874, 5.631, 19.184], [8.237, 9.294, 19.297], [4.987, 4.927, 13.613]]}, "run_times": ["melt and quench of 2 cells with the learned potential PET-MAD, 64 runs (173 atoms): 2,351 to 5,609 s each on 4 vCPUs (AMD EPYC, Intel Xeon).", "r²SCAN relaxation, 127 runs (173 atoms): 161 to 933 s each on 16 vCPUs (AMD EPYC, Intel Xeon).", "HSE06 single point, 4 runs (173 atoms): 524 to 1,061 s each on 16 vCPUs (AMD EPYC, Intel Xeon)."]}